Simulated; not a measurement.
{"formula": "CsV4Se8O24Cl", "space_group": "I4", "property": "orbital make-up of the electronic states", "method": {"name": "r²SCAN+U (U = 1 eV on V), with Löwdin's projections of the states", "program": "our DFT code", "known_error": "In our tests on eleven compounds of Cr to Ni, VASP's U, which acts on other orbitals than our DFT code's, gave the d states 1 to 9 points more of the valence edge, in one made the lowest empty state another band's, and moved the d states' centre up by up to 0.4 eV and the anion's p down by up to 0.6 in the five where those were compared, while another choice of orbitals often changes a share by 10 to 60% of itself."}, "notes": ["Our DFT code projects the states on free atoms' orbitals, made orthogonal by Löwdin's method, and our own script averages over energy, so counts and shares are approximate.", "A shell's centre is the mean energy of the middle 80% of its filled states, over all its element's atoms, and its marks are the means around their 10% and 90% points. Its count includes its share of the bonds, so a formally empty shell has one too.", "What a shell has below the lowest energy that is counted, as in the 2s bands of N, O and F, is left out, so its count can be short.", "Energies are from the valence-band top, and states are counted down to −12 eV, or −17 for Cs 5p. A shell may have gaps between its marks, so its centre is a mean and needn't be a level. Weight in a distant band can pull a mark far out, and the centre too.", "The U lowers the filled states of the shell that it acts on and raises the empty ones, so these figures depend on its size.", "The shares of the highest filled and the lowest empty state are means over any states that are degenerate with them. Those within 0.3 eV can differ, since a flatter band nearby can outweigh that state.", "The rest of the states lies in shells that aren't named, such as most elements' outer s, or in no orbital, as between the atoms. Most metals' empty p shells aren't projected on, so their neighbours' counts and shares take in part of that weight.", "The empty d shell of Cs isn't projected on, so the other atoms' shares take in part of that weight.", "These states are calculated without spin–orbit coupling, which would split Cs 5p and Se 4p.", "The remaining notes are on the crystal's structure and ground state.", "r²SCAN+U can choose the wrong magnetic order, or give one to a crystal that really has none.", "A U can give moments to a compound with one d electron that really has none, as it does the metal SrVO₃, and VO₂, whose ions really pair."], "caution": "The crystal's structure or ground state is in some doubt; see the notes after the results.", "structure": {"cell": {"a": 12.937, "c": 7.086}, "sites": [["Cs", "2a", 0, 0, 0.0025], ["V", "8c", 0.2432, 0.2536, 0.7889], ["Se", "8c", 0.0329, 0.2305, 0.5068], ["Se", "8c", 0.0532, 0.6581, 0.008], ["Cl", "2a", 0, 0, 0.5019], ["O", "8c", 0.0395, 0.3763, 0.5098], ["O", "8c", 0.1021, 0.7207, 0.1954], ["O", "8c", 0.1044, 0.7212, 0.8224], ["O", "8c", 0.1065, 0.2055, 0.6959], ["O", "8c", 0.1092, 0.2078, 0.3196], ["O", "8c", 0.2101, 0.2742, 0.0094]], "relaxed_in": "r²SCAN+U (U = 1 eV on V)", "starting_structure": "a measured one from the Crystallography Open Database"}, "values": {"filled_shells": {"Cs 5p": {"electrons_per_atom": 6.0, "centre_eV": -7.35, "lower_mark_eV": -7.4, "upper_mark_eV": -7.1}, "V 3d": {"electrons_per_atom": 3.0, "centre_eV": -3.17, "lower_mark_eV": -6.4, "upper_mark_eV": -0.1}, "Se 4p": {"electrons_per_atom": 2.0, "centre_eV": -5.82, "lower_mark_eV": -7.7, "upper_mark_eV": -2.7}, "Cl 3p": {"electrons_per_atom": 5.6, "centre_eV": -1.63, "lower_mark_eV": -3.4, "upper_mark_eV": -1.3}, "O 2p": {"electrons_per_atom": 4.7, "centre_eV": -3.81, "lower_mark_eV": -7.1, "upper_mark_eV": -2.0}}, "shares_within_0.3_eV_of_the_valence_band_top_percent": {"V 3d": 69, "O 2p": 23, "Se 4p": 3, "Cl 3p": 2, "the rest": 2}, "shares_within_0.3_eV_of_the_conduction_band_bottom_percent": {"V 3d": 71, "O 2p": 22, "Se 4p": 4, "the rest": 3}, "shares_of_the_highest_filled_state_percent": {"V 3d": 70, "O 2p": 26, "Cl 3p": 1, "Se 4p": 1, "the rest": 2}, "shares_of_the_lowest_empty_state_percent": {"V 3d": 73, "O 2p": 19, "Se 4p": 5, "the rest": 3}, "other_spins_edge_below_the_valence_band_top_eV": 1.3, "other_spins_edge_above_the_conduction_band_bottom_eV": 0.59, "top_and_bottom_have_opposite_spins": false}, "ground_state": {"method": "r²SCAN+U", "program": "our DFT code", "energy_above_hull_meV_per_atom": 0, "magnetic_order": "ferromagnetic", "kind_of_order_is_decided_in_this_method": false}, "notes_on_the_results": {"notes": ["The highest energy at which Cs 5p holds most of the states is −7.25 eV, with no empty range between that and the next filled states.", "The remaining notes are on the crystal's structure and ground state.", "The magnetic order is undecided, since the lowest states are too close to rank with confidence.", "The gap depends on the order: in r²SCAN+U and on the same k-points, another state, with opposed spins and no net moment, has a gap that is 0.05 eV wider.", "The electrons with a U may settle in several states, and this is the lowest that a search found in this cell."]}, "run_times": {"this_property": ["Our DFT code, r²SCAN+U single point with density of states (38 atoms, 4×4×4 k-mesh, 9×9×9 k-mesh for the density of states, spin-polarised): 15 min on 16 vCPUs (AMD EPYC)."]}}